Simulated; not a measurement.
{"material": "amorphous Sc₂O₃ on InAs", "family": "amorphous insulators on silicon, germanium and other cubic channels", "design": {"channel": "InAs", "host": "Sc", "guest": "Sc", "share": 0.1, "nitrogen": 0}, "what": "one periodic stack of amorphous Sc₂O₃ and InAs(001), with two interfaces", "formula": "In48Sc64As40O108", "method": "A stack is periodic, with two abrupt interfaces on InAs(001), and has no native oxide, interlayer, hydrogen or fixed charge. Both of the channel's faces end in In. The insulator has just enough extra anions to take the electrons of the faces' cut bonds. The insulator was melted and quenched between the faces by the learned potential PET-MAD, with every mass set to 25 u, under restraints that keep the channel whole, its back bonds free of anions, the anions apart and the film unpolarised. Then r²SCAN relaxed it for up to about eight steps at one k-point, with the channel's inner planes held, and lined up the two sides by the potentials at their atoms. The insulator's edges are medians over 6 cells of the glass alone, which PET-MAD quenched and r²SCAN relaxed. They are from PBE0 with 1/ε∞ of exact exchange, in one snapshot of PET-MAD's zero-point and 300 K vibrations. The channel's edges are HSE06's at r²SCAN's lattice, with the valence edge raised as spin–orbit coupling raises r²SCAN's. The code is our DFT code, but for the channel's lattice and spin–orbit shift and the glass's ε∞, which are VASP's.", "check_against_measurements": {"summary": "This method failed its check, against internal photoemission from one group on 12 channels and photoemission from seven groups on silicon. Between channels, a change in the insulator's conduction edge over the channel's valence edge was 0.68 eV off (root mean square), where 0.5 was allowed and predicting no change gives 0.70. A change of insulator was 0.69 eV off for electrons, against 0.64, and 0.87 for holes, against 0.92. Without silica, both were about twice as far off as predicting no change. Against internal photoemission, the conduction edges of insulators other than silica lay 0.5 eV too low on silicon, on average, and 0.5 eV too high on germanium. Barriers for holes were 0.7 eV too high on average, and Al₂O₃'s and HfO₂'s on silicon 0.9 to 2.3 eV too high. Nine of the alloy channels weren't compared, SiGe among them. The channel's gap, which the barrier for electrons subtracts, is unchecked, as are the density, the permittivity and the bonds.", "properties": {}}, "caveats": ["The potential feels no long-range field, and it sets where the ions near the interface end up, and so the interface's dipole. Melting eight pairs again in r²SCAN moved their mean barriers by up to 0.7 eV, and the standard errors leave that out.", "A stack has a gap if r²SCAN gives it over 0.3 eV at its one k-point. The others are averaged in, and the mean is unsound if they are the majority.", "By our own rule, a cell is partly crystallised if its cations' strongest Bragg peak is over half a perfect crystal's. Glassy ones have 0.15 to 0.4 of it, and some lie between.", "The hybrid's gaps of these glasses can miss those of real films by about 2 eV either way. Silica's is 9.9 eV against a measured 8.9 (Afanas'ev and Stesmans, 2000)."], "this_stack": {"electron_barrier_ev": 3.601, "hole_barrier_ev": 1.94, "r2scan_gap_at_one_k_point_ev": 1.202}, "mean_of_all_stacks": {"electron_barrier_ev": 3.276, "hole_barrier_ev": 2.265, "percent_with_a_gap": 100.0}, "partly_crystallised": false, "strongest_bragg_peak_of_the_cations": 0.151, "mean_atom_of_the_channel_faces": {"bonds_to_insulator_anions": 2.062, "bonds_to_insulator_cations": 0.438, "bonds_along_the_face": 0.0, "share_with_under_four_bonds": 0.062}, "largest_force_left_ev_angstrom": 0.119, "quench_ps": 13.8, "structure_from_learned_potential": {"lattice_angstrom": [[12.219, 0.0, 0.0], [0.0, 12.219, 0.0], [0.0, 0.0, 34.082]], "sites_fractional": [["In", 0.9889, 0.9555, 0.4502], ["In", 0.2679, 0.2484, 0.4537], ["In", 0.0173, 0.505, 0.4531], ["In", 0.2443, 0.723, 0.455], ["In", 0.5202, 0.0122, 0.4528], ["In", 0.7446, 0.231, 0.4376], ["In", 0.5645, 0.5566, 0.4559], ["In", 0.7844, 0.7536, 0.4501], ["As", 0.1338, 0.3694, 0.4084], ["As", 0.3898, 0.1285, 0.4051], ["As", 0.1372, 0.863, 0.4044], ["As", 0.3943, 0.6262, 0.4113], ["As", 0.628, 0.3881, 0.4069], ["As", 0.893, 0.1143, 0.4016], ["As", 0.6398, 0.8756, 0.4077], ["As", 0.8868, 0.6143, 0.4042], ["In", 0.0055, 0.2527, 0.3588], ["In", 0.2553, 0.0038, 0.3601], ["In", 0.0035, 0.7493, 0.3585], ["In", 0.2557, 0.5, 0.3615], ["In", 0.5044, 0.2567, 0.3588], ["In", 0.7525, 0.0015, 0.3586], ["In", 0.5079, 0.7571, 0.3609], ["In", 0.7535, 0.5004, 0.3581], ["As", 0.125, 0.125, 0.3137], ["As", 0.375, 0.375, 0.3137], ["As", 0.125, 0.625, 0.3137], ["As", 0.375, 0.875, 0.3137], ["As", 0.625, 0.125, 0.3137], ["As", 0.875, 0.375, 0.3137], ["As", 0.625, 0.625, 0.3137], ["As", 0.875, 0.875, 0.3137], ["In", 0.0, 0.0, 0.2689], ["In", 0.25, 0.25, 0.2689], ["In", 0.0, 0.5, 0.2689], ["In", 0.25, 0.75, 0.2689], ["In", 0.5, 0.0, 0.2689], ["In", 0.75, 0.25, 0.2689], ["In", 0.5, 0.5, 0.2689], ["In", 0.75, 0.75, 0.2689], ["As", 0.125, 0.375, 0.2241], ["As", 0.375, 0.125, 0.2241], ["As", 0.125, 0.875, 0.2241], ["As", 0.375, 0.625, 0.2241], ["As", 0.625, 0.375, 0.2241], ["As", 0.875, 0.125, 0.2241], ["As", 0.625, 0.875, 0.2241], ["As", 0.875, 0.625, 0.2241], ["In", 0.0, 0.25, 0.1793], ["In", 0.25, 0.0, 0.1793], ["In", 0.0, 0.75, 0.1793], ["In", 0.25, 0.5, 0.1793], ["In", 0.5, 0.25, 0.1793], ["In", 0.75, 0.0, 0.1793], ["In", 0.5, 0.75, 0.1793], ["In", 0.75, 0.5, 0.1793], ["As", 0.125, 0.125, 0.1344], ["As", 0.375, 0.375, 0.1344], ["As", 0.125, 0.625, 0.1344], ["As", 0.375, 0.875, 0.1344], ["As", 0.625, 0.125, 0.1344], ["As", 0.875, 0.375, 0.1344], ["As", 0.625, 0.625, 0.1344], ["As", 0.875, 0.875, 0.1344], ["In", 0.9935, 0.0031, 0.0873], ["In", 0.254, 0.2471, 0.09], ["In", 0.9817, 0.519, 0.0919], ["In", 0.2432, 0.761, 0.0877], ["In", 0.4834, 0.0131, 0.0887], ["In", 0.7427, 0.2569, 0.0873], ["In", 0.5022, 0.4937, 0.0885], ["In", 0.744, 0.7553, 0.0872], ["As", 0.0974, 0.3682, 0.0583], ["As", 0.3798, 0.1446, 0.0395], ["As", 0.1175, 0.8856, 0.037], ["As", 0.3623, 0.6163, 0.0474], ["As", 0.6154, 0.3698, 0.0372], ["As", 0.8561, 0.1193, 0.0418], ["As", 0.5971, 0.8743, 0.0467], ["As", 0.8786, 0.6428, 0.0409], ["In", 0.9685, 0.2729, 0.0059], ["In", 0.2071, 0.0636, 0.0009], ["In", 0.0361, 0.7339, 0.986], ["In", 0.2098, 0.4921, 0.0142], ["In", 0.582, 0.1818, 0.9807], ["In", 0.7127, 0.9956, 0.9978], ["In", 0.4944, 0.7283, 0.0008], ["In", 0.7267, 0.5278, 0.002], ["Sc", 0.8966, 0.7193, 0.7768], ["Sc", 0.5616, 0.7705, 0.847], ["O", 0.6884, 0.4321, 0.6592], ["Sc", 0.2211, 0.2049, 0.5395], ["Sc", 0.2818, 0.0819, 0.695], ["Sc", 0.9541, 0.5147, 0.564], ["Sc", 0.8734, 0.2358, 0.7034], ["Sc", 0.7883, 0.3842, 0.9216], ["O", 0.0099, 0.6741, 0.5639], ["Sc", 0.1126, 0.6298, 0.6158], ["Sc", 0.6242, 0.2527, 0.6687], ["Sc", 0.7711, 0.6944, 0.693], ["Sc", 0.3674, 0.5312, 0.94], ["O", 0.1462, 0.7802, 0.9402], ["O", 0.5048, 0.4736, 0.9209], ["O", 0.8159, 0.3278, 0.8036], ["Sc", 0.1464, 0.755, 0.8085], ["O", 0.3454, 0.5606, 0.5384], ["Sc", 0.2818, 0.5313, 0.686], ["O", 0.1309, 0.5972, 0.6756], ["O", 0.4621, 0.3362, 0.602], ["O", 0.3638, 0.0848, 0.8412], ["Sc", 0.0485, 0.0031, 0.6602], ["Sc", 0.0501, 0.7379, 0.8933], ["Sc", 0.3579, 0.2621, 0.8335], ["O", 0.4112, 0.8654, 0.6682], ["Sc", 0.3407, 0.9064, 0.8421], ["O", 0.7632, 0.8882, 0.9571], ["Sc", 0.6305, 0.8361, 0.7533], ["Sc", 0.9378, 0.2838, 0.5317], ["O", 0.2538, 0.1082, 0.9449], ["O", 0.8698, 0.4175, 0.7206], ["Sc", 0.3369, 0.8527, 0.7408], ["O", 0.646, 0.0584, 0.5517], ["O", 0.7996, 0.8115, 0.7368], ["Sc", 0.546, 0.3176, 0.905], ["Sc", 0.1191, 0.2775, 0.7121], ["Sc", 0.9918, 0.4976, 0.6884], ["Sc", 0.0139, 0.04, 0.5376], ["O", 0.5446, 0.5939, 0.8373], ["O", 0.8085, 0.2476, 0.6481], ["O", 0.7129, 0.2732, 0.7192], ["O", 0.9208, 0.6425, 0.7065], ["O", 0.2474, 0.4145, 0.6482], ["O", 0.9795, 0.7196, 0.8345], ["O", 0.0285, 0.3303, 0.6676], ["Sc", 0.213, 0.2755, 0.9438], ["O", 0.4868, 0.3529, 0.6809], ["Sc", 0.6241, 0.5539, 0.8933], ["Sc", 0.4615, 0.4392, 0.5524], ["Sc", 0.5465, 0.508, 0.6423], ["Sc", 0.3546, 0.2869, 0.6423], ["O", 0.3189, 0.4623, 0.738], ["O", 0.671, 0.75, 0.8024], ["Sc", 0.5325, 0.0023, 0.6624], ["Sc", 0.2035, 0.4957, 0.5236], ["O", 0.6767, 0.406, 0.8737], ["O", 0.4232, 0.0968, 0.5662], ["O", 0.8976, 0.4657, 0.8892], ["Sc", 0.197, 0.4826, 0.7797], ["Sc", 0.3713, 0.5887, 0.8398], ["Sc", 0.0596, 0.7502, 0.7004], ["O", 0.288, 0.4155, 0.8228], ["O", 0.2941, 0.4089, 0.9691], ["Sc", 0.3015, 0.0462, 0.6014], ["Sc", 0.7601, 0.1005, 0.5141], ["O", 0.5436, 0.3035, 0.5307], ["O", 0.1043, 0.3783, 0.92], ["O", 0.2253, 0.2385, 0.6009], ["O", 0.0923, 0.4379, 0.736], ["O", 0.5229, 0.7569, 0.556], ["O", 0.1315, 0.4879, 0.5768], ["O", 0.6572, 0.72, 0.8935], ["Sc", 0.4083, 0.3254, 0.734], ["Sc", 0.3563, 0.7264, 0.5582], ["Sc", 0.0487, 0.7912, 0.5197], ["O", 0.2956, 0.5425, 0.8889], ["Sc", 0.1773, 0.4327, 0.8709], ["O", 0.2248, 0.7902, 0.7023], ["Sc", 0.5515, 0.1965, 0.5751], ["O", 0.5046, 0.2964, 0.8501], ["Sc", 0.2722, 0.9621, 0.5169], ["Sc", 0.8061, 0.3883, 0.615], ["Sc", 0.6775, 0.1215, 0.7451], ["O", 0.6572, 0.1072, 0.4665], ["O", 0.1827, 0.0471, 0.56], ["O", 0.2757, 0.2723, 0.8872], ["O", 0.8387, 0.5745, 0.7976], ["O", 0.7336, 0.5308, 0.9395], ["O", 0.2736, 0.1183, 0.4926], ["O", 0.5736, 0.9219, 0.6121], ["O", 0.0488, 0.7396, 0.7605], ["Sc", 0.6905, 0.3748, 0.5308], ["O", 0.6726, 0.6704, 0.484], ["O", 0.3638, 0.0116, 0.7387], ["Sc", 0.2937, 0.7844, 0.9133], ["O", 0.7596, 0.737, 0.5749], ["O", 0.2101, 0.9756, 0.646], ["Sc", 0.1118, 0.3565, 0.616], ["O", 0.9794, 0.889, 0.5608], ["O", 0.955, 0.5272, 0.6278], ["O", 0.9908, 0.9032, 0.6992], ["O", 0.991, 0.441, 0.5096], ["O", 0.4787, 0.7655, 0.7416], ["O", 0.4918, 0.9093, 0.8226], ["O", 0.423, 0.5977, 0.6692], ["Sc", 0.7552, 0.7384, 0.942], ["O", 0.6333, 0.864, 0.6882], ["O", 0.0681, 0.2013, 0.5219], ["O", 0.0597, 0.7779, 0.636], ["O", 0.6226, 0.1318, 0.6282], ["O", 0.8954, 0.0298, 0.4934], ["Sc", 0.5047, 0.7382, 0.6851], ["O", 0.8903, 0.0246, 0.6402], ["O", 0.2647, 0.3488, 0.508], ["O", 0.0603, 0.4465, 0.8185], ["O", 0.3919, 0.6935, 0.952], ["O", 0.2464, 0.7839, 0.5135], ["O", 0.1164, 0.1166, 0.6934], ["O", 0.2442, 0.6251, 0.8025], ["O", 0.9262, 0.7035, 0.9365], ["O", 0.2597, 0.8623, 0.7918], ["O", 0.5804, 0.5018, 0.5129], ["O", 0.3448, 0.8965, 0.5752], ["Sc", 0.6675, 0.5864, 0.7915], ["O", 0.618, 0.4317, 0.774], ["Sc", 0.832, 0.9349, 0.6916], ["O", 0.2637, 0.695, 0.6065], ["O", 0.6808, 0.607, 0.7316], ["O", 0.3865, 0.1114, 0.6492], ["Sc", 0.9186, 0.784, 0.5988], ["O", 0.1111, 0.2036, 0.9856], ["O", 0.8797, 0.1339, 0.5591], ["O", 0.6296, 0.6628, 0.6525], ["O", 0.9031, 0.3867, 0.9671], ["O", 0.139, 0.6032, 0.481], ["O", 0.9584, 0.3471, 0.5847], ["O", 0.5571, 0.5368, 0.5857], ["O", 0.7919, 0.2725, 0.4983], ["Sc", 0.9425, 0.376, 0.7754], ["Sc", 0.6566, 0.3206, 0.8163], ["O", 0.9342, 0.7973, 0.4764], ["O", 0.7898, 0.4856, 0.561], ["O", 0.0927, 0.5716, 0.9804], ["O", 0.3958, 0.7412, 0.8611], ["O", 0.817, 0.8044, 0.6482], ["Sc", 0.6696, 0.7951, 0.6195], ["O", 0.6747, 0.278, 0.9403], ["O", 0.1052, 0.941, 0.4981], ["Sc", 0.265, 0.8212, 0.646], ["O", 0.5669, 0.126, 0.7014], ["Sc", 0.3606, 0.0973, 0.9037], ["O", 0.6021, 0.9854, 0.7619], ["Sc", 0.7859, 0.1265, 0.609], ["Sc", 0.7085, 0.4382, 0.7225], ["Sc", 0.9498, 0.5483, 0.8445], ["O", 0.6498, 0.6787, 0.9854], ["Sc", 0.6423, 0.6441, 0.5455], ["O", 0.99, 0.2436, 0.7462], ["Sc", 0.5101, 0.9448, 0.5571], ["O", 0.4407, 0.9445, 0.5002], ["O", 0.0769, 0.5784, 0.8861], ["Sc", 0.0039, 0.4988, 0.9354], ["O", 0.1827, 0.8043, 0.8645], ["O", 0.2894, 0.2478, 0.7028], ["Sc", 0.4763, 0.0685, 0.7904], ["O", 0.4758, 0.1844, 0.9313], ["O", 0.7153, 0.2851, 0.5802], ["O", 0.8188, 0.0805, 0.7176], ["O", 0.3965, 0.223, 0.7775], ["O", 0.353, 0.9309, 0.9027], ["O", 0.6111, 0.174, 0.7951]]}, "structure_after_r2scan": {"lattice_angstrom": [[12.219, 0.0, 0.0], [0.0, 12.219, 0.0], [0.0, 0.0, 34.082]], "sites_fractional": [["In", 0.979, 0.9536, 0.4499], ["In", 0.2617, 0.2483, 0.4536], ["In", 0.0081, 0.5031, 0.4503], ["In", 0.2327, 0.7203, 0.4538], ["In", 0.5115, 0.0123, 0.4504], ["In", 0.7349, 0.2317, 0.4374], ["In", 0.5571, 0.5598, 0.4562], ["In", 0.7778, 0.752, 0.451], ["As", 0.129, 0.3671, 0.4071], ["As", 0.3835, 0.131, 0.404], ["As", 0.1308, 0.8637, 0.4041], ["As", 0.3889, 0.6274, 0.4107], ["As", 0.6204, 0.3896, 0.4064], ["As", 0.8875, 0.1172, 0.4022], ["As", 0.6369, 0.8748, 0.4074], ["As", 0.8795, 0.6157, 0.4031], ["In", 0.0022, 0.2502, 0.3586], ["In", 0.2524, 0.0019, 0.3605], ["In", 0.0011, 0.7481, 0.3585], ["In", 0.2541, 0.499, 0.3621], ["In", 0.5029, 0.2557, 0.3587], ["In", 0.7515, 0.001, 0.3591], ["In", 0.5062, 0.7558, 0.3612], ["In", 0.7499, 0.4974, 0.3582], ["As", 0.125, 0.125, 0.3137], ["As", 0.375, 0.375, 0.3137], ["As", 0.125, 0.625, 0.3137], ["As", 0.375, 0.875, 0.3137], ["As", 0.625, 0.125, 0.3137], ["As", 0.875, 0.375, 0.3137], ["As", 0.625, 0.625, 0.3137], ["As", 0.875, 0.875, 0.3137], ["In", 0.0, 0.0, 0.2689], ["In", 0.25, 0.25, 0.2689], ["In", 0.0, 0.5, 0.2689], ["In", 0.25, 0.75, 0.2689], ["In", 0.5, 0.0, 0.2689], ["In", 0.75, 0.25, 0.2689], ["In", 0.5, 0.5, 0.2689], ["In", 0.75, 0.75, 0.2689], ["As", 0.125, 0.375, 0.2241], ["As", 0.375, 0.125, 0.2241], ["As", 0.125, 0.875, 0.2241], ["As", 0.375, 0.625, 0.2241], ["As", 0.625, 0.375, 0.2241], ["As", 0.875, 0.125, 0.2241], ["As", 0.625, 0.875, 0.2241], ["As", 0.875, 0.625, 0.2241], ["In", 0.0, 0.25, 0.1793], ["In", 0.25, 0.0, 0.1793], ["In", 0.0, 0.75, 0.1793], ["In", 0.25, 0.5, 0.1793], ["In", 0.5, 0.25, 0.1793], ["In", 0.75, 0.0, 0.1793], ["In", 0.5, 0.75, 0.1793], ["In", 0.75, 0.5, 0.1793], ["As", 0.125, 0.125, 0.1344], ["As", 0.375, 0.375, 0.1344], ["As", 0.125, 0.625, 0.1344], ["As", 0.375, 0.875, 0.1344], ["As", 0.625, 0.125, 0.1344], ["As", 0.875, 0.375, 0.1344], ["As", 0.625, 0.625, 0.1344], ["As", 0.875, 0.875, 0.1344], ["In", 0.9984, 0.9992, 0.0873], ["In", 0.2567, 0.246, 0.0896], ["In", 0.9843, 0.517, 0.0912], ["In", 0.2433, 0.76, 0.0872], ["In", 0.4896, 0.0101, 0.0887], ["In", 0.7441, 0.2532, 0.0884], ["In", 0.4963, 0.5005, 0.0896], ["In", 0.7469, 0.7512, 0.0872], ["As", 0.1003, 0.3653, 0.0578], ["As", 0.3795, 0.1359, 0.0379], ["As", 0.1195, 0.8829, 0.0355], ["As", 0.3606, 0.6162, 0.0452], ["As", 0.6173, 0.3774, 0.0411], ["As", 0.8609, 0.1196, 0.0411], ["As", 0.5974, 0.8698, 0.0445], ["As", 0.8827, 0.6418, 0.0397], ["In", 0.9762, 0.2726, 0.0043], ["In", 0.2046, 0.0583, 0.9969], ["In", 0.0432, 0.725, 0.9837], ["In", 0.215, 0.4817, 0.0117], ["In", 0.5311, 0.2375, 0.987], ["In", 0.7564, 0.9577, 0.0046], ["In", 0.492, 0.724, 0.9971], ["In", 0.7289, 0.5265, 0.0024], ["Sc", 0.8689, 0.7318, 0.7858], ["Sc", 0.5704, 0.7603, 0.8471], ["O", 0.678, 0.4393, 0.6572], ["Sc", 0.215, 0.2013, 0.5391], ["Sc", 0.2635, 0.0731, 0.6884], ["Sc", 0.9407, 0.5179, 0.5604], ["Sc", 0.8654, 0.2388, 0.6986], ["Sc", 0.7843, 0.3773, 0.9235], ["O", 0.9929, 0.6781, 0.5641], ["Sc", 0.0981, 0.63, 0.615], ["Sc", 0.6057, 0.2696, 0.6636], ["Sc", 0.7608, 0.6986, 0.6935], ["Sc", 0.3617, 0.5308, 0.9367], ["O", 0.1421, 0.7799, 0.9372], ["O", 0.4985, 0.4697, 0.9176], ["O", 0.8208, 0.3254, 0.8047], ["Sc", 0.146, 0.7553, 0.8039], ["O", 0.333, 0.5584, 0.5356], ["Sc", 0.2753, 0.5249, 0.6836], ["O", 0.1269, 0.6033, 0.6759], ["O", 0.4314, 0.3175, 0.592], ["O", 0.377, 0.0787, 0.8357], ["Sc", 0.0321, 0.9897, 0.6556], ["Sc", 0.0413, 0.7332, 0.8904], ["Sc", 0.358, 0.2639, 0.831], ["O", 0.3876, 0.8695, 0.6727], ["Sc", 0.3614, 0.9041, 0.8366], ["O", 0.7934, 0.8681, 0.9585], ["Sc", 0.6111, 0.8505, 0.7615], ["Sc", 0.9282, 0.2835, 0.5284], ["O", 0.2532, 0.0991, 0.9417], ["O", 0.8674, 0.4158, 0.72], ["Sc", 0.3299, 0.8589, 0.7375], ["O", 0.6343, 0.0538, 0.5506], ["O", 0.7762, 0.8173, 0.7364], ["Sc", 0.5421, 0.3127, 0.903], ["Sc", 0.1093, 0.2706, 0.7071], ["Sc", 0.9887, 0.4976, 0.687], ["Sc", 0.0038, 0.0423, 0.5369], ["O", 0.5464, 0.5905, 0.8362], ["O", 0.8004, 0.2515, 0.6437], ["O", 0.7038, 0.2802, 0.7125], ["O", 0.9089, 0.6398, 0.7012], ["O", 0.2271, 0.4166, 0.6446], ["O", 0.9518, 0.7177, 0.8392], ["O", 0.0123, 0.3286, 0.6657], ["Sc", 0.2148, 0.2699, 0.9388], ["O", 0.4657, 0.3724, 0.6696], ["Sc", 0.6237, 0.5446, 0.8917], ["Sc", 0.4456, 0.4334, 0.5487], ["Sc", 0.5341, 0.523, 0.6427], ["Sc", 0.3284, 0.2854, 0.635], ["O", 0.318, 0.4497, 0.7341], ["O", 0.6859, 0.7479, 0.804], ["Sc", 0.5165, 0.009, 0.6592], ["Sc", 0.1936, 0.4915, 0.5208], ["O", 0.6764, 0.3933, 0.8758], ["O", 0.4056, 0.0904, 0.5605], ["O", 0.8904, 0.4602, 0.8894], ["Sc", 0.2013, 0.4746, 0.7757], ["Sc", 0.368, 0.5895, 0.8363], ["Sc", 0.0379, 0.7527, 0.7031], ["O", 0.2879, 0.4186, 0.8234], ["O", 0.3008, 0.3996, 0.9664], ["Sc", 0.2929, 0.0258, 0.5977], ["Sc", 0.7492, 0.0985, 0.5132], ["O", 0.5345, 0.2979, 0.5257], ["O", 0.1101, 0.3782, 0.9156], ["O", 0.1992, 0.2447, 0.5977], ["O", 0.0901, 0.4311, 0.7336], ["O", 0.5096, 0.7528, 0.5531], ["O", 0.1163, 0.492, 0.5725], ["O", 0.6619, 0.7097, 0.8941], ["Sc", 0.4051, 0.3047, 0.7235], ["Sc", 0.342, 0.7213, 0.5566], ["Sc", 0.0396, 0.794, 0.5206], ["O", 0.2897, 0.5544, 0.8864], ["Sc", 0.1668, 0.4458, 0.8664], ["O", 0.2016, 0.7983, 0.7073], ["Sc", 0.5325, 0.1917, 0.5704], ["O", 0.5057, 0.2921, 0.8483], ["Sc", 0.2611, 0.9601, 0.5134], ["Sc", 0.7899, 0.3918, 0.6121], ["Sc", 0.6581, 0.1366, 0.7385], ["O", 0.6486, 0.1055, 0.4646], ["O", 0.1732, 0.0446, 0.5582], ["O", 0.2846, 0.2493, 0.885], ["O", 0.8298, 0.5736, 0.7967], ["O", 0.7311, 0.5265, 0.94], ["O", 0.2604, 0.1146, 0.4897], ["O", 0.5404, 0.9228, 0.61], ["O", 0.0215, 0.7465, 0.7641], ["Sc", 0.677, 0.3744, 0.5295], ["O", 0.6671, 0.6681, 0.4844], ["O", 0.3423, 0.0201, 0.7366], ["Sc", 0.2878, 0.7795, 0.9075], ["O", 0.7444, 0.7434, 0.5758], ["O", 0.1969, 0.963, 0.6424], ["Sc", 0.0884, 0.3631, 0.6128], ["O", 0.9708, 0.8935, 0.5614], ["O", 0.9592, 0.5222, 0.6261], ["O", 0.9709, 0.9048, 0.6986], ["O", 0.9747, 0.4424, 0.5064], ["O", 0.4759, 0.7725, 0.7417], ["O", 0.5145, 0.8926, 0.8148], ["O", 0.4068, 0.6144, 0.6687], ["Sc", 0.762, 0.7177, 0.9415], ["O", 0.6194, 0.8805, 0.6799], ["O", 0.0603, 0.2017, 0.5206], ["O", 0.047, 0.7811, 0.637], ["O", 0.6087, 0.132, 0.6296], ["O", 0.884, 0.0282, 0.4923], ["Sc", 0.4964, 0.7496, 0.6848], ["O", 0.8738, 0.0206, 0.637], ["O", 0.2626, 0.3454, 0.5072], ["O", 0.0571, 0.4461, 0.816], ["O", 0.3906, 0.6919, 0.9483], ["O", 0.2274, 0.7791, 0.5117], ["O", 0.1007, 0.1116, 0.686], ["O", 0.2416, 0.6217, 0.798], ["O", 0.9301, 0.6771, 0.937], ["O", 0.264, 0.8601, 0.7914], ["O", 0.5688, 0.5013, 0.5122], ["O", 0.3346, 0.8903, 0.5673], ["Sc", 0.6625, 0.5822, 0.7886], ["O", 0.6271, 0.4277, 0.7737], ["Sc", 0.8119, 0.9381, 0.6908], ["O", 0.2489, 0.697, 0.6052], ["O", 0.6698, 0.6043, 0.7299], ["O", 0.371, 0.1048, 0.6437], ["Sc", 0.9031, 0.7891, 0.5987], ["O", 0.1126, 0.1997, 0.9817], ["O", 0.8663, 0.1372, 0.5573], ["O", 0.6176, 0.6716, 0.652], ["O", 0.9051, 0.3836, 0.9665], ["O", 0.1341, 0.5938, 0.4767], ["O", 0.939, 0.3525, 0.5806], ["O", 0.5372, 0.5307, 0.5854], ["O", 0.7795, 0.272, 0.4971], ["Sc", 0.9439, 0.3691, 0.7727], ["Sc", 0.6614, 0.3153, 0.8151], ["O", 0.9281, 0.795, 0.4759], ["O", 0.7726, 0.4936, 0.5601], ["O", 0.1038, 0.5646, 0.977], ["O", 0.4004, 0.7414, 0.8573], ["O", 0.805, 0.8059, 0.6484], ["Sc", 0.6556, 0.8076, 0.6206], ["O", 0.6592, 0.2858, 0.9479], ["O", 0.0928, 0.9429, 0.4972], ["Sc", 0.2432, 0.8078, 0.6504], ["O", 0.5224, 0.1763, 0.7038], ["Sc", 0.3596, 0.0946, 0.8998], ["O", 0.5747, 0.999, 0.7478], ["Sc", 0.7726, 0.1277, 0.6074], ["Sc", 0.7087, 0.4413, 0.7201], ["Sc", 0.938, 0.5407, 0.8427], ["O", 0.6497, 0.6755, 0.9852], ["Sc", 0.632, 0.6405, 0.5474], ["O", 0.9831, 0.2369, 0.7425], ["Sc", 0.4974, 0.9362, 0.5522], ["O", 0.4284, 0.9373, 0.4949], ["O", 0.0687, 0.5739, 0.8826], ["Sc", 0.002, 0.4972, 0.9334], ["O", 0.1742, 0.7862, 0.8611], ["O", 0.2764, 0.2403, 0.6957], ["Sc", 0.4584, 0.0833, 0.7804], ["O", 0.4684, 0.1849, 0.933], ["O", 0.6932, 0.2886, 0.5799], ["O", 0.7987, 0.0876, 0.713], ["O", 0.3826, 0.2302, 0.7744], ["O", 0.3495, 0.9268, 0.8964], ["O", 0.6069, 0.1758, 0.791]]}, "definitions": "The barrier for holes is the channel's valence edge less the insulator's, and that for electrons is the insulator's conduction edge less the channel's. By our own rule, the glass's valence edge passes over one filled level for every 20 anions, which in oxides usually puts it 0.2 to 0.7 eV under the highest, and with nitrogen can put it further. Its conduction edge passes over up to as many empty levels that are spread over fewer than ten atoms.", "run_times": ["r²SCAN and HSE06 on the channel's crystal in our DFT code (8 atoms): 52 s on 16 vCPUs (AMD EPYC).", "melt, quench and vibrations of the glass with PET-MAD, 6 runs (105 atoms): 959 to 2,937 s each on 4 vCPUs (AMD EPYC, Intel Xeon).", "r²SCAN relaxation of the glass in our DFT code, 6 runs (105 atoms): 75 to 466 s each on 16 vCPUs (AMD EPYC, Intel Xeon).", "levels of the glass in our DFT code, once with HSE06 and twice with dielectric-dependent PBE0, 6 runs (105 atoms): 253 to 497 s each on 16 vCPUs (AMD EPYC).", "melt and quench of the insulator on the channel with PET-MAD, 10 runs (260 atoms): 1,104 to 1,432 s each on 16 vCPUs (AMD EPYC).", "r²SCAN relaxation of the stack in our DFT code, 10 runs (260 atoms): 466 to 978 s each on 16 vCPUs (Intel Xeon)."]}